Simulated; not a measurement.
{"property": "capture of carriers at a defect's level", "host": "bixbyite In₂O₃", "formula": "In2O3", "space_group": "Ia-3", "defect": "Ca on a site of In", "symbol": "Ca_In", "level": "(+1/0)", "lies_on": "site 1 of In's 2 kinds (6 O at a mean 2.18 Å in the crystal)", "series": ["Capture at the levels of Ca_In in bixbyite In₂O₃", "Capture at the (+1/0) level of Ca_In in bixbyite In₂O₃, alone and with a neighbouring defect", "Capture at the (+1/0) level of defects on a site of In in bixbyite In₂O₃", "Capture at the (+1/0) level of Ca on a cation's site, in several hosts"], "method": "Every value is calculated by DFT, and not measured, in our plane-wave PAW DFT code. Each is under its method's name: the screened hybrid HSE06; DD-r²SCAN, which is r²SCAN with a share of 1/ε∞ = 0.232 of unscreened exact exchange; the middle-range hybrid HISS; or plain r²SCAN, whose gap is too narrow. The cell has 160 sites, on r²SCAN's lattice, with one mean-value k-point and smooth cutoffs centred on 510 eV (HSE06 and HISS) and 540 eV (DD-r²SCAN and r²SCAN). Each charge's start came from a search of many sites, shapes and spins in r²SCAN and HSE06, on an earlier build. HSE06 relaxed those starts. To find two states that a downhill path joins, one charge's structure is then given the other charge and relaxed. Each method relaxed both states at those spins, and followed each along the line through the minima, with closed shells kept unpolarised. Lower electronic states were searched for at both minima's structures, and not at the other points. The points take a looser SCF tolerance than the default, which moved a test's energy by under 0.2 meV. Where the carrier leaves its orbital on the defect, the difference of the two curves is extended as a straight line. Levels have Kumagai and Oba's correction (Phys. Rev. B 89, 195205), and count from that method's own band edges. The ions beyond the cell are added, as a second vibration that a point charge displaces, to the relaxation energies, Huang–Rhys factors, light, barriers and cross-sections. Cross-sections follow Alkauskas, Yan and Van de Walle (Phys. Rev. B 90, 075202), on each method's anharmonic curves. All take HSE06's electron–phonon coupling with the bands within 26 meV of the edge, uncorrected for the cell's charge, and a point charge's Sommerfeld factor at HSE06's harmonic mean mass. That analysis is by our own code. There is no spin–orbit coupling, dispersion term, vibrational entropy or narrowing of the gap by vibrations.", "lab_check": {"result": "This kind missed most of the marks that were set before it was compared with measurements. Only its levels passed. The figures are HSE06's, mostly for Si, Ge and GaN, and no gate oxide or silicon nitride was checked.", "levels": "Passed in HSE06 and DD-r²SCAN, and missed in the other two. 55 of 57 were found, and missed by 0.13 eV on average (10% of the gap), and by up to 0.67. DD-r²SCAN's missed by 0.13, HISS's by 0.18 and r²SCAN's by 0.28. Differences within a host missed by 0.14 eV, which is 90% of their mean size, though those over 0.2 eV had the right sign in 93% of pairs. The only three in oxides (Ga₂O₃ and ZnO) were all about 0.4 eV too shallow (34 to 71% of their depth). HSE06's gaps of GaN and AlN are 8% too narrow, and the other hybrids' 5 to 16% too wide. Oxides' gaps may be further off.", "relaxation_energies": "Missed. 20 were too large by 0.17 eV on average (53% of the measured mean), as an offset and not a factor, and the other hybrids' were larger still. In GaN about 0.07 eV of that comes from how the measured ones are defined. Changes within a host were good to 28%, and those over 0.1 eV had the right sign in 96% of pairs. Ten phonon energies were 37% too low, largely as they leave out the ions beyond the cell.", "light": "Missed. All 16 energies were too low, by 0.45 eV on average (17%; DD-r²SCAN's missed by 12% and HISS's by 11%) and by up to 1.3 in ZnO, though changes over 0.2 eV within a host all had the right sign. Ten widths in GaN were within 11% on average, but their order was unreliable.", "cross_sections": "Missed badly. 30 of 44 got a value. The 16 that release under three times their relaxation energy were off by a median factor of 10, and by up to 10⁵. The other 14 were off by a median factor of about 6,000, and by up to 10¹⁰ or more, nearly all too low, as were all 7 at attractive centres.", "barriers": "Missed. The cross-sections' own had a value for only 11, which missed by 0.02 eV on average, or as much as their size. Of the 16 classical barriers on the curves, 8 were under 0.1 eV, and the rest were 0.12 to 2.3 eV. So a high barrier or a small cross-section here doesn't show that the real capture is slow."}, "known_error": "A random sample, of 69 levels of 25 defects, was repeated in HSE06 in a cell about twice as large, at one k-point. In gaps over 2 eV the levels moved by 0.3% of the gap on average, the relaxation energies by 1.5% of their mean and the barriers by 5% of theirs. In narrower gaps those were 1.3%, 7% and 27%, the last mostly in a few cases. Cross-sections typically moved under twofold, but at worst by over 10⁵ (in Ge). By the later, fuller set of those repeats, about one in nine distances between the minima, and one in seven Huang–Rhys factors, moved by 10% or more. Searching 26 crossings in all coordinates changed their barriers by about 20% of their mean, and lowered 5 by over 0.1 eV. In a small cell, VASP's HSE06 repeated 172 sums of the two relaxation energies to 0.3% of their mean in the wider gaps, and to 0.5% in the narrower. In one more it ended in another electronic state, and was 55% higher. A barrier that rests on an extended curve is rough. Searching 61 defects again, with three times the random moves, found a lower state at 7 of their 183 stable charges (4%).", "definitions": "Q is the mass-weighted distance along the straight line from the higher charge's minimum (x = 0) to the lower's (x = 1). A charge's relaxation energy is its energy at the other's structure above its own minimum. Its phonon energy is from the cell's curvature along Q about that minimum, and its Huang–Rhys factor counts the phonons in its relaxation. A barrier on the curves is the least classical energy at which the two states meet, with the carrier at its band's edge. Tunnelling or a crossing off the line can make a real activation energy far lower, and a repulsive centre's field adds to it. Marcus's is (released − λ)²/4λ, for the mean relaxation energy λ, where the two are within twofold. A capture is inverted if it releases more than the final charge's relaxation energy. Light's energies are vertical ones, between the level and that band's edge. They're given where they lie in the gap and both charges keep the carrier on the defect, and don't show that it glows. A width is at half height, for a Gaussian. It takes one vibration along the line for all those in the cell, and so is narrower than they would give wherever soft and stiff ones both take part. A cross-section is for direct capture by many phonons alone, into one final structure, and is the coefficient over √(3kT/m), with the density-of-states mass. It leaves out capture through excited or hydrogen-like states, other vibrations, Auger capture and light, so a real one can be far larger. The carrier is taken to be in its band, though many oxides trap holes by themselves. A host's atom between the sites, with an empty site beside it, has sometimes just swung aside by about 1 Å, with its bonds whole. A small v is a vacancy.", "notes_with_values_in_HSE06_unless_they_name_another_method": ["In this host HSE06 traps a hole with no defect, about 0.12 eV from its band's edge. So a defect binds one only by as much as its level is deeper than that.", "Some of these results are doubtful; see the notes after them."], "band_gap_eV": {"HSE06": 2.6, "DD-r²SCAN": 3.52, "HISS": 3.55, "r²SCAN": 1.67}, "level_above_valence_band_eV": {"HSE06": 0.35, "DD-r²SCAN": 0.86, "HISS": 0.8}, "distance_between_the_minima_u½Å": {"HSE06": 3.12, "DD-r²SCAN": 3.38, "HISS": 3.56}, "longest_move_of_an_atom_Å": {"HSE06": 0.24, "DD-r²SCAN": 0.27, "HISS": 0.29}, "part_of_each_relaxation_energy_from_ions_beyond_the_cell_eV": 0.22, "states": [{"charge": 1, "net_spin_μB": 2, "structure_in_HSE06": "One Ca lies on a 6-fold site of In, with 6 O at 2.28 to 2.37 Å.", "relaxation_is_a_rough_one_from_an_extended_curve_in": "HSE06, DD-r²SCAN and HISS", "relaxation_energy_eV": {"HSE06": 0.86, "DD-r²SCAN": 0.94, "HISS": 1.14}, "phonon_energy_meV": {"HSE06": 23, "DD-r²SCAN": 25, "HISS": 26}, "Huang_Rhys_factor": {"HSE06": 30.0, "DD-r²SCAN": 32.0, "HISS": 39.0}}, {"charge": 0, "net_spin_μB": 1, "structure_in_HSE06": "One Ca lies on a 6-fold site of In, with 6 O at 2.27 to 2.42 Å.", "relaxation_energy_eV": {"HSE06": 1.22, "DD-r²SCAN": 1.37, "HISS": 1.48}, "phonon_energy_meV": {"HSE06": 32, "DD-r²SCAN": 32, "HISS": 33}, "Huang_Rhys_factor": {"HSE06": 34.0, "DD-r²SCAN": 39.0, "HISS": 42.0}}], "electron_capture": {"reaction": "Ca_In(+1) + e⁻ → Ca_In(0)", "centre": "attractive", "energy_released_eV": {"HSE06": 2.26, "DD-r²SCAN": 2.66, "HISS": 2.75}, "barrier_rests_on_an_extended_curve_in": "HSE06, DD-r²SCAN and HISS", "Marcus's_barrier_eV": {"HSE06": 0.36, "DD-r²SCAN": 0.49, "HISS": 0.39}, "emitted_light_eV": {"HSE06": 1.04, "DD-r²SCAN": 1.29, "HISS": 1.27}, "its_width_at_0_K_eV": {"HSE06": 0.51, "DD-r²SCAN": 0.52, "HISS": 0.53}, "no_cross_section": "No usable electron–phonon coupling was obtained."}, "hole_capture": {"reaction": "Ca_In(0) + h⁺ → Ca_In(+1)", "centre": "neutral", "energy_released_eV": {"HSE06": 0.35, "DD-r²SCAN": 0.86, "HISS": 0.8}, "barrier_rests_on_an_extended_curve_in": "HSE06, DD-r²SCAN and HISS", "barrier_on_the_curves_eV": {"HSE06": 0.09, "DD-r²SCAN": 0.0, "HISS": 0.04}, "Marcus's_barrier_eV": {"HSE06": 0.11, "DD-r²SCAN": 0.02, "HISS": 0.05}, "absorbed_light_that_frees_the_carrier_eV": {"HSE06": 1.57, "DD-r²SCAN": 2.23, "HISS": 2.28}, "no_cross_section": "No usable electron–phonon coupling was obtained."}, "agreement_between_methods": {"the_level_lies": {"in the gap's lower half": "HSE06, DD-r²SCAN and HISS"}, "the_lower_barrier_on_the_curves_is": {"the hole's": "HSE06, DD-r²SCAN and HISS"}, "the_electron's_capture_is": {"inverted": "HSE06, DD-r²SCAN and HISS"}, "the_hole's_capture_is": {"not inverted": "HSE06, DD-r²SCAN and HISS"}, "range_of_λ_among_the_hybrids_as_percent_of_its_mean": 23}, "atoms_in_HSE06": {"orbital_that_takes_the_carrier": "By Löwdin's projections at x = 0.5 and one k-point, which can make like atoms differ, it has 52% on O5 (mostly p), 12% on O7 (mostly p) and 10% on O8 (mostly p), and 7% on the half of the atoms that is furthest from the defect.", "bonds_and_near_distances_that_change_most_Å_from_+1_to_0": ["In1–O5 2.554 → 2.197", "O5–Ca1 2.371 → 2.267", "O7–In5 2.321 → 2.226", "In3–O8 2.249 → 2.162", "In4–O8 2.252 → 2.183", "In2–O5 2.226 → 2.159"], "columns": "atom | place at x = 0, in Å from the defect's middle | move to x = 1, in Å | moments at x = 0 and 1, in μB | Bader charges likewise", "nearest_atoms": ["Ca1 | 0.00 0.00 0.00 | 0.06 -0.01 -0.04 | 0.01 0.01 | 1.61 1.61", "O1 | -1.09 -1.49 -1.34 | 0.01 -0.02 -0.01 | 0.02 0.01 | -1.33 -1.33", "O2 | 1.09 1.49 1.34 | -0.02 -0.01 0.05 | 0.02 0.00 | -1.33 -1.34", "O3 | -1.50 1.40 -1.07 | 0.01 -0.02 0.02 | 0.00 0.00 | -1.34 -1.34", "O4 | 1.50 -1.40 1.07 | 0.00 -0.02 0.02 | 0.00 0.00 | -1.34 -1.34", "O5 | 1.30 1.00 -1.71 | 0.11 0.07 0.21 | 0.71 0.00 | -0.89 -1.34", "O6 | -1.30 -1.00 1.71 | 0.00 -0.01 -0.01 | 0.71 0.73 | -0.89 -0.88", "In1 | 2.61 2.26 0.08 | -0.06 -0.05 -0.10 | 0.01 0.00 | 1.95 1.97", "In2 | -0.14 2.62 -2.27 | 0.12 -0.07 0.07 | 0.00 0.00 | 1.98 1.97", "O7 | 1.32 -0.93 -3.57 | 0.01 -0.06 -0.08 | 0.12 0.00 | -1.27 -1.32", "O8 | 1.40 3.63 -0.99 | 0.02 0.14 0.03 | 0.08 0.00 | -1.27 -1.31", "In3 | -0.01 5.07 0.02 | 0.00 0.02 -0.02 | 0.00 0.00 | 1.98 1.98", "In4 | 2.19 5.06 -2.54 | 0.00 0.02 0.01 | 0.00 0.00 | 1.97 1.97", "In5 | 2.53 -2.20 -5.08 | -0.01 0.00 0.01 | 0.00 0.00 | 1.97 1.97"]}, "curves_in_HSE06": {"columns": "x | Q in u½Å | the cell's energy in eV above its own minimum, of Ca_In(+1) | of Ca_In(0). Brackets mark a point that the curve leaves out, as one charge's electrons are changing their state there or before it, and a dash one that wasn't obtained.", "points": ["-1.90 | -5.93 | 2.600 | –", "-1.41 | -4.39 | 1.403 | –", "-0.94 | -2.92 | 0.610 | –", "-0.49 | -1.53 | 0.162 | (1.147)", "0.00 | 0.00 | 0.000 | 0.997", "0.25 | 0.78 | 0.037 | 0.583", "0.50 | 1.56 | 0.138 | 0.270", "0.75 | 2.34 | (0.273) | 0.071", "1.00 | 3.12 | (0.377) | 0.000", "1.36 | 4.23 | (0.559) | 0.165", "1.67 | 5.20 | – | 0.635", "1.96 | 6.11 | – | 1.444", "2.23 | 6.96 | – | 2.656"]}, "host_crystal": {"primitive_cell_Å": ["5.0785 5.0785 5.0785", "5.0785 -5.0785 -5.0785", "-5.0785 5.0785 -5.0785"], "supercell_matrix": [[-1, 1, 0], [-1, -1, -2], [-1, -2, -1]], "nearest_image_Å": 14.4, "means_over_directions_in_r²SCAN": {"optical_permittivity": 4.31, "static_permittivity": 10.5, "mean_longitudinal_optical_phonon_meV": 70}, "masses_of_one_band_and_valley_in_HSE06": {"electron": {"density_of_states": 0.22, "harmonic_mean": 0.22}, "hole": {"density_of_states": 5.0, "harmonic_mean": 4.4}}}, "notes_on_the_results": {"notes_with_values_in_HSE06_unless_they_name_another_method": ["The search for starts, in HSE06 or r²SCAN, met a state well under its own lowest Ca_In(+1), at this charge or another, in which the host had rearranged further or another defect had formed. That state wasn't taken as a start.", "The search for starts, in HSE06 or r²SCAN, met a state well under its own lowest Ca_In(0), at this charge or another, in which the host had rearranged further or another defect had formed. That state wasn't taken as a start.", "In r²SCAN a carrier spread over the cell on relaxing, so there are no values.", "With no defect, this host traps two holes in HSE06 as an O–O bond, and this level is little deeper than that, if at all. "]}, "run_times": ["HSE06 relaxation and search for lower electronic states in our DFT code, 3 runs (160 atoms): 31 to 39 s each on one H100.", "HSE06 in our DFT code: both charges' relaxations, the points of both curves, and the searches for lower electronic states (160 atoms): 293 s on one H100.", "HSE06 relaxation of the perfect supercell, and band edges in the primitive cell, in our DFT code (160 atoms): 18 s on one H200.", "DD-r²SCAN in our DFT code: both charges' relaxations, the points of both curves, and the searches for lower electronic states (160 atoms): 371 s on one H100.", "DD-r²SCAN relaxation of the perfect supercell, and band edges in the primitive cell, in our DFT code (160 atoms): 17 s on one H100.", "HISS in our DFT code: both charges' relaxations, the points of both curves, and the searches for lower electronic states (160 atoms): 468 s on one H100.", "HISS relaxation of the perfect supercell, and band edges in the primitive cell, in our DFT code (160 atoms): 38 s on one H200.", "r²SCAN in our DFT code: both charges' relaxations, the points of both curves, and the searches for lower electronic states (160 atoms): 1,223 s on 32 vCPUs (AMD EPYC 9755).", "r²SCAN relaxation of the perfect supercell, and band edges in the primitive cell, in our DFT code (160 atoms): 28 s on 32 vCPUs (AMD EPYC)."]}